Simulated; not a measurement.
{"formula": "Ni5GaSb", "space_group": "P4/mmm", "property": "Bader charges", "method": {"name": "r²SCAN, with Bader's analysis of the density", "program": "our DFT code", "known_error": "In our tests on over 100 crystals, our DFT code's and VASP's mean charges of an element differed by 0.01 e in the median, and by about 0.3 e at most, in perchlorates, where our DFT code's match a calculation with all the electrons."}, "notes": ["A Bader charge is not an oxidation state: in a salt it's usually smaller, and in an alloy it also counts how the atoms share the space.", "Our own script averages the atoms' charges, and gives any maximum of the density on a bond between two like atoms of a non-metal or metalloid to those atoms.", "Electrons between the atoms, as in an electride, count as an atom's unless the density has a maximum there.", "The values leave out spin–orbit coupling."], "values": {"mean_charges_e": {"Ni": -0.13, "Ga": 0.44, "Sb": 0.21}, "mean_basin_volumes_Å3": {"Ni": 11.9, "Ga": 11.0, "Sb": 19.9}}, "structure": {"cell": {"a": 3.616, "c": 6.924}, "sites": [["Ni", "1a", 0, 0, 0], ["Ni", "4i", 0, 0.5, 0.2435], ["Ga", "1c", 0.5, 0.5, 0], ["Sb", "1b", 0, 0, 0.5]], "relaxed_in": "r²SCAN", "starting_structure": "a calculated one from the Open Quantum Materials Database"}, "ground_state": {"method": "r²SCAN", "program": "our DFT code", "energy_above_hull_meV_per_atom": 47, "magnetic_order": "none"}, "run_times": {"this_property": ["Our DFT code, r²SCAN single point with Bader charges (7 atoms, 968 k-points): 14 s on 4 vCPUs (AMD EPYC)."]}}